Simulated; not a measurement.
{"formula": "Zn2Ge2As3P", "space_group": "C2", "property": "Seebeck coefficient against doping and temperature", "of": {"carriers": "electrons"}, "method": {"name": "Boltzmann equation at a constant relaxation time, on r²SCAN's bands with spin–orbit coupling", "program": "The DFT code and BoltzTraP2 26.3.1", "known_error": "In our tests on 18 doped crystals with gaps under 1 eV in r²SCAN, it missed 76 measured coefficients by 24 μV/K in the median, and nine in ten by under 100."}, "notes": ["BoltzTraP2 interpolated the bands from 584 k-points that symmetry leaves distinct, and misses further points near the edges by about 2 meV.", "Each mass is that of one parabolic band with as many electrons and the same conductivity or Seebeck coefficient. Those are of the electrons alone, and count the undoped crystal's own among them.", "The values without an axis are for grains of all orientations side by side. In so low a symmetry the axes are the conductivity's principal ones, which are found anew at each doping and temperature.", "While one sign of carrier conducts, the coefficient depends on how the relaxation time changes with energy, and not on its length. The second set of values has scattering in proportion to the density of states, which in doped crystals missed measurements by more, nearly always falling short, and sometimes had the wrong sign.", "Doping only moves the Fermi level in the static crystal's bands, which is crude at 10²¹ per cm³. Phonon drag and polarons are left out, and whether the crystal can be so doped or so heated isn't calculated."], "caution": "Some of these results are doubtful; see the notes after them.", "values": {"net_doping_per_cm3": [1e+18, 1e+19, 1e+20, 1e+21], "seebeck_coefficient_microvolt_per_K": {"300 K": [-237, -164, -93, -40], "600 K": [-470, -301, -169, -76], "900 K": [-571, -399, -232, -106]}, "seebeck_coefficient_with_scattering_by_density_of_states_microvolt_per_K": {"300 K": [-112, 25, -25, 2], "600 K": [-258, -83, -19, 1], "900 K": [-362, -177, -47, -6]}, "seebeck_coefficient_by_axis_microvolt_per_K": {"best conducting": {"300 K": [-242, -170, -88, -38], "600 K": [-471, -299, -162, -77], "900 K": [-568, -393, -224, -109]}, "second": {"300 K": [-230, -167, -93, -42], "600 K": [-472, -302, -168, -73], "900 K": [-572, -400, -231, -108]}, "third": {"300 K": [-239, -154, -100, -40], "600 K": [-466, -302, -177, -76], "900 K": [-573, -405, -240, -102]}}, "conductivity_over_relaxation_time_1e18_per_ohm_m_s": {"300 K": [0.29, 1.9, 13, 92], "600 K": [0.17, 1.5, 13, 87], "900 K": [0.13, 1.2, 11, 80]}, "conductivity_over_relaxation_time_by_axis_1e18_per_ohm_m_s": {"best conducting": {"300 K": [0.3, 2.1, 15, 93], "600 K": [0.18, 1.7, 14, 88], "900 K": [0.14, 1.3, 12, 82]}, "second": {"300 K": [0.28, 1.9, 14, 93], "600 K": [0.17, 1.5, 13, 87], "900 K": [0.13, 1.2, 11, 80]}, "third": {"300 K": [0.28, 1.7, 12, 91], "600 K": [0.15, 1.4, 11, 87], "900 K": [0.12, 1.2, 10, 79]}}, "undoped_seebeck_coefficient_microvolt_per_K": {"600 K": -392, "900 K": -244}, "undoped_seebeck_coefficient_with_scattering_by_density_of_states_microvolt_per_K": {"600 K": -677, "900 K": -427}, "undoped_seebeck_coefficient_by_axis_microvolt_per_K": {"best conducting": {"600 K": -432, "900 K": -273}, "second": {"600 K": -329, "900 K": -200}, "third": {"600 K": -412, "900 K": -257}}, "undoped_conductivity_over_relaxation_time_1e18_per_ohm_m_s": {"600 K": 0.00076, "900 K": 0.03}, "undoped_conductivity_over_relaxation_time_by_axis_1e18_per_ohm_m_s": {"best conducting": {"600 K": 0.00079, "900 K": 0.031}, "second": {"600 K": 0.00074, "900 K": 0.03}, "third": {"600 K": 0.00074, "900 K": 0.03}}, "undoped_carriers_of_each_sign_per_cm3": {"600 K": 3200000000000000.0, "900 K": 1.6e+17}, "fermi_level_above_the_conduction_band_bottom_eV": {"300 K": [0.02, 0.11, 0.22, 0.46], "600 K": [-0.09, 0.04, 0.19, 0.45], "900 K": [-0.24, -0.06, 0.14, 0.42]}, "conductivity_mass_in_electron_masses": {"300 K": [0.098, 0.15, 0.21, 0.31], "600 K": [0.17, 0.18, 0.22, 0.32], "900 K": [0.22, 0.23, 0.25, 0.35]}, "seebeck_mass_in_electron_masses": {"300 K": [0.13, 0.32, 0.71, 1.3], "600 K": [0.42, 0.51, 0.78, 1.3], "900 K": [0.71, 0.74, 0.9, 1.3]}, "highest_power_factor_over_relaxation_time_1e10_W_per_m_K2_s": {"300 K": 15, "600 K": 50, "900 K": 92}, "doping_at_that_power_factor_per_cm3": {"300 K": 9e+20, "600 K": 8e+20, "900 K": 8e+20}, "seebeck_coefficient_at_that_power_factor_microvolt_per_K": {"300 K": -42, "600 K": -81, "900 K": -117}, "with_a_coefficient_of_at_least_100_microvolt_per_K": {"highest_power_factor_over_relaxation_time_1e10_W_per_m_K2_s": {"300 K": 11, "600 K": 48}, "doping_at_that_power_factor_per_cm3": {"300 K": 8e+19, "600 K": 4e+20}, "seebeck_coefficient_at_that_power_factor_microvolt_per_K": {"300 K": -101, "600 K": -101}}, "gap_of_these_bands_eV": 0.85}, "structure": {"cell": {"a": 12.393, "b": 5.625, "c": 5.605, "beta": 116.63}, "sites": [["Zn", "4c", 0.1208, 0, 0.8612], ["Ge", "4c", 0.1236, 0.4862, 0.3786], ["As", "2a", 0, 0.7392, 0], ["As", "4c", 0.2499, 0.2404, 0.2488], ["P", "2b", 0, 0.2484, 0.5]], "relaxed_in": "r²SCAN", "starting_structure": "a calculated one from the Open Quantum Materials Database"}, "ground_state": {"method": "r²SCAN", "program": "dft", "energy_above_hull_meV_per_atom": 3, "magnetic_order": "none"}, "notes_on_the_results": {"notes": ["The undoped crystal's own electrons and holes change the coefficient by 10 μV/K or more up to 10¹⁸ per cm³ at 900 K, and the second set's often at heavier doping and lower temperature too. Those values hang on the gap, and on giving electrons and holes the same relaxation time. r²SCAN usually makes a gap too narrow. HSE06 gives these bands a gap of 1.30 eV.", "The bands have a gap of 0.85 eV, against a gap of 0.91 eV without spin–orbit coupling.", "Within 0.3 eV of their bottom, the conduction bands have minima at Γ (one valley), at the zone-boundary point k = (0.5, 0.5, −0.5) (2 valleys, 0.11 eV higher) and at the zone-boundary point k = (0.5, 0.5, −0.5) (2 valleys, 0.18 eV higher). Here k is in the reciprocal axes of the conventional cell. Valleys with a barrier of under 15 meV between them count as one.", "The undoped values hang on the gap, and the coefficient above all on the assumption that electrons and holes have the same relaxation time. At 600 K they hold only for a perfect crystal, since a real one's defects can outnumber so few carriers. At 300 K the gap is too wide for the sums to give them.", "The highest power factor is sought among the dopings of 10¹⁷ to 10²¹ per cm³ that give the coefficient the carriers' own sign, and leave the Fermi level within 0.5 eV of the gap. At 300 and 600 K its coefficient is under 100 μV/K in size, so the carriers' own conduction of heat would leave a poor thermoelectric.", "The remaining notes are on the crystal's structure and ground state.", "At its size, the gap in r²SCAN is typically 20 to 40% too narrow, by our tests, and can be under half the real one."]}, "run_times": {"this_property": ["r²SCAN+SOC single point with band energies, 4 runs (8 atoms, 120 k-points): from 23 s (bands at 35 k-points) to 66 s (bands at 258 k-points) on 16 vCPUs (AMD EPYC), summing to 3.0 min.", "BoltzTraP2, band interpolation and Boltzmann transport (8 atoms, 14 bands, 584 irreducible k-points): 30 s on 4 vCPUs (AMD EPYC).", "BoltzTraP2, band interpolation and search for valleys (8 atoms, 14 bands, 584 irreducible k-points): 27 s on 4 vCPUs (AMD EPYC).", "Together these used 52 vCPU-minutes."]}}